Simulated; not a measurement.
{"formula": "La4O4S3", "space_group": "Amm2", "property": "refractive index and optical absorption", "method": {"name": "r²SCAN by independent particles, moved to HSE06's gap, without excitons, local fields, phonons or spin–orbit coupling", "program": "dft", "known_error": "In our tests on 54 crystals with direct gaps over 1.2 eV, it missed the refractive index measured below the gap by 3% on average, while Abbe numbers were about a quarter too high, and absorption near the edge was often only half the measured."}, "notes": ["Local fields, which are strong in a molecule or a molecular ion, would lower the index most along its bonds, and can halve the birefringence. r²SCAN misplaces the f levels of La, so the transitions from or to them are unreliable.", "The onsets share the error of HSE06's gap. In our tests on 150 semiconductors to which it gave 1 to 4 eV, HSE06 missed the measured gap by 0.3 eV on average, and was up to about 1 eV too narrow in ionic ones.", "Coordinates of k are in the reciprocal axes of the conventional cell.", "The remaining notes are on the crystal's structure and ground state.", "The gap in r²SCAN is typically 20 to 30% too narrow, by our tests."], "structure": {"cell": {"a": 8.478, "b": 4.038, "c": 12.91}, "sites": [["La", "2a", 0, 0, 0], ["La", "2b", 0.5, 0, 0.0188], ["La", "4c", 0.2349, 0, 0.6938], ["O", "2a", 0, 0, 0.5921], ["O", "2b", 0.5, 0, 0.6209], ["O", "4c", 0.2435, 0, 0.0922], ["S", "2a", 0, 0, 0.3158], ["S", "4c", 0.3732, 0, 0.3573]], "relaxed_in": "r²SCAN", "starting_structure": "a calculated one, made by putting other elements into a structure from the Materials Project or the Crystallography Open Database and relaxing it with the learned potential PET-OMat"}, "values": {"refractive_index_at_long_wavelengths": 2.27, "electronic_permittivity": 5.14, "refractive_index_at_589_nm": 2.37, "refractive_index_at_589_nm_by_polarisation": {"along a": 2.64, "along b": 2.26, "along c": 2.19}, "birefringence_at_long_wavelengths": 0.34, "birefringence_at_589_nm": 0.447, "abbe_number": 16, "onset_of_direct_absorption_at_1_per_μm_eV": 3.64, "onset_above_band_gap_eV": 0.25, "onset_of_direct_absorption_at_10_per_μm_eV": 3.76, "direct_absorption_at_589_nm_per_μm": 0, "efficiency_of_an_ideal_solar_cell_0.5_μm_thick_by_direct_absorption_percent": 0.8}, "ground_state": {"method": "r²SCAN", "program": "dft", "energy_above_hull_meV_per_atom": 1, "magnetic_order": "none"}, "notes_on_the_results": {"notes": ["Every transition is moved up by 0.72 eV, which makes the least direct gap 3.39 eV, as in HSE06. That is also its band gap.", "The transition across r²SCAN's least direct gap, at the zone-boundary point k = (0.5, 0, 0), is weak: its Kane energy 2|p|²/m is 0.05 eV, as a mean over polarisations (0.00 along a, 0.16 along b and 0.00 along c). The first transition at that point whose mean Kane energy is 1 eV or more lies 0.29 eV higher.", "Some polarisation reaches 1 per μm at 3.63 eV, and at 4.19 eV all of them do, a spread of 0.57 eV. By axis, it is first reached at 3.63 eV along a, 4.19 eV along b and 4.14 eV along c.", "Up to 10 eV, the mean ε₂, smoothed, has peaks of 5.6 at 4.0 eV, 6.1 at 7.0 eV and 7.5 at 8.2 eV."]}, "run_times": {"this_property": ["HSE06 single point with band energies (11 atoms, 48 k-points, bands at 1 k-point): 26 s on 16 vCPUs (AMD EPYC).", "r²SCAN single point with independent-particle optics, 2 runs (11 atoms, 96 k-points): 20 s (1 k-point for the optics, 69 empty bands) and 3.5 min (91 empty bands) on 4 vCPUs (AMD EPYC).", "Together these used 22 vCPU-minutes."]}}